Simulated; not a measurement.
{"formula": "K3ZnF6", "space_group": "P2_1/c", "property": "relaxed structure and formation energy", "method": {"name": "r²SCAN", "program": "dft", "known_error": "On oxides and halides in our tests, it missed measured formation enthalpies by 0.07 eV per atom and volumes by 1% on average. Its competing phases and elements may have used any of our builds. Put on one zero, their energies agreed within 0.13 meV per atom in nine of ten, but about one magnetic run in fifty ended in another state."}, "notes": ["A learned potential took the relaxation's first steps, and DFT finished it. No distortion of lower symmetry was looked for, except any that an order of spins or orbitals brings, so the crystal may be unstable against one.", "The hull is built from a list of measured and predicted phases of these elements, in the same method. Most of those were relaxed by a learned potential and then loosely by DFT, which in a few left the potential's cell as it was.", "The states at the Fermi level are averaged over about 0.1 eV.", "A label such as K1 counts that element's sites, in the structure's order.", "The formation energy is relative to bcc K, hcp Zn and F₂ molecules.", "Without a U, r²SCAN can turn an insulating oxide or halide with moments into a metal.", "r²SCAN can give a metal moments that are too large, or that the real one lacks, and can choose the wrong order."], "caution": "Some of these results are doubtful; see the notes after them.", "values": {"formation_energy_eV_per_atom": -2.617, "energy_above_hull_meV_per_atom": 10, "cohesive_energy_eV_per_atom": 3.55, "band_gap_eV": 0.0, "states_at_fermi_level_per_eV_per_atom": 0.69, "unenhanced_sommerfeld_coefficient_mJ_per_K2_per_mol_of_atoms": 1.62, "density_g_per_cm3": 3.03, "volume_Å3_per_atom": 16.28, "magnetic_order": "ferromagnetic", "kind_of_order_is_decided_in_this_method": false, "net_moment_μB_per_formula_unit": 1.0, "dimensions_of_bonding": 3, "is_polar": false, "nearest_neighbours_Å": {"Zn–F": 1.87, "K–F": 2.53}, "neighbours": {"K1": "6 F (2 at 2.53, 2 at 2.54 and 2 at 2.56 Å) [KF₆ octahedron, angles 85 to 95°]", "K2": "8 F at 2.64 to 3.14 Å [1 more F at 3.54 Å]", "Zn": "6 F (2 at 1.87, 2 at 1.96 and 2 at 1.99 Å) [ZnF₆ octahedron]", "F1": "1 Zn at 1.87 Å and 3 K (1 at 2.54, 1 at 2.68 and 1 at 2.71 Å)", "F2": "1 Zn at 1.96 Å and 4 K at 2.53 to 3.00 Å", "F3": "1 Zn at 1.99 Å and 4 K (3 at 2.56 to 2.80 and 1 at 3.14 Å)"}, "shortest_distances_of_other_pairs_Å": {"K–K": 3.53, "K–Zn": 3.55}, "lowest_mixture_of_other_formulas": [{"formula": "K2ZnF5", "space_group": "Pnma", "share_of_atoms": 0.8, "formation_energy_eV_per_atom": -2.552, "structure_is_by_analogy": true}, {"formula": "KF", "space_group": "Fm-3m", "share_of_atoms": 0.2, "formation_energy_eV_per_atom": -2.929, "structure_is_from": "the Materials Project"}], "energy_above_that_mixture_meV_per_atom": 10}, "structure": {"cell": {"a": 6.076, "b": 6.31, "c": 10.502, "beta": 126.07}, "sites": [["K", "2a", 0, 0, 0], ["K", "4e", 0.267, 0.0509, 0.7479], ["Zn", "2d", 0.5, 0, 0.5], ["F", "4e", 0.1996, 0.0367, 0.2903], ["F", "4e", 0.2803, 0.6775, 0.0387], ["F", "4e", 0.3858, 0.2439, 0.0585]], "relaxed_in": "r²SCAN", "before_relaxation": {"source": "a calculated one from the Alexandria database", "space_group": "P2_1/c", "cell": {"a": 6.174, "b": 6.377, "c": 10.719, "beta": 124.94}, "sites": [["K", "2a", 0, 0, 0], ["K", "4e", 0.2628, 0.0494, 0.749], ["Zn", "2d", 0.5, 0, 0.5], ["F", "4e", 0.1933, 0.0385, 0.2858], ["F", "4e", 0.2827, 0.6752, 0.042], ["F", "4e", 0.3889, 0.2433, 0.0573]]}}, "notes_on_the_results": {"notes": ["Another structure of this formula, one built by analogy with a form of K₃GaF₆, in space group I4/m, lies 8 meV per atom below the crystal. That structure has a formation energy of −2.625 eV per atom and 15.9 Å³ per atom, and is listed with 50 atoms in its primitive cell. On its own mesh of k-points, that structure's gap is 0.1 eV in r²SCAN (a full calculation may find another magnetic order, and a gap that differs by about 1 eV).", "The relaxed crystal is itself among the listed phases, one from Alexandria.", "The magnetic order is undecided, since the lowest states are too close to rank with confidence."]}, "run_times": {"relaxation_and_ground_state": ["The learned potential PET-MAD, first guess at the structure, which DFT may not use (20 atoms): 20 s on 4 vCPUs (AMD EPYC).", "r²SCAN single point, 2 runs (20 atoms): 14 s (60 k-points, light settings) and 27 s (36 k-points, spin-polarised) on 4 vCPUs.", "r²SCAN single point, 15 runs (spin-polarised): from 8 s (20 atoms, 72 k-points, light settings) to 92 s (40 atoms, 128 k-points) on 16 vCPUs, summing to 7.2 min.", "r²SCAN relaxation (20 atoms, 108 k-points, spin-polarised, 9 steps): 45 s on 16 vCPUs (AMD EPYC).", "r²SCAN single point with band energies, 2 runs (20 atoms, 256 k-points, spin-polarised): 51 s (bands at 209 k-points) and 61 s (bands at 26 k-points) on 16 vCPUs.", "Together these used 2.7 vCPU-hours."]}}